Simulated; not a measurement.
{"formula": "Sc6AgAu5", "space_group": "Cmmm", "property": "optical response and colour of a metal", "method": {"name": "r²SCAN", "program": "dft", "known_error": "In our tests on 21 metals, its reflectance near 633 nm missed the measured one by 4 percentage points in the median, but by 19 to 28 in copper, TiN and AuAl₂, and in an earlier test by 38 in VN."}, "notes": ["The spectrum is that of independent particles, without local fields or spin–orbit coupling. The free electrons' damping isn't calculated, but taken as 0.1 eV. The transitions between bands are smeared by 0.1 eV, and their lifetimes, which would smooth peaks and dips, are left out.", "A reflectance is a flat surface's at normal incidence, and the colour is that of its mirror reflection in daylight. They and ε are means over polarisations. The film is free-standing and has that mean ε, and the sunlight is AM1.5G. The sphere is far smaller than the wavelength, and a value for a range is a mean over photon energy. The dip is the lowest clear local minimum from 390 to 750 nm, and its place is only rough.", "r²SCAN puts the filled d bands of Au too high, so any transitions from them begin too low, in a true metal by some tenths of an eV.", "The lowest plasmon is taken as the first energy at which ε₁ rises through zero with an ε₂ under 2, or under 5 if that zero is sharp. The strongest peak of energy loss can lie far higher. Over 8 eV ε₁ often grazes zero, so the plasmon can be many eV wide, and another zero could have counted. Its energy hasn't been tested against measurement."], "values": {"unscreened_plasma_energy_of_free_electrons_eV": 4.51, "least_unscreened_plasma_energy_over_polarisations_eV": 4.15, "polarisation_of_plasmon_and_onset": "along c", "lowest_plasmon_eV": 11.8, "interband_onset_eV": null, "reflectance_percent": {"450 nm": 30, "550 nm": 30, "633 nm": 49, "650 nm": 51}, "permittivity_at_633_nm": {"ε1": -3.2, "ε2": 6.1}, "dip_in_reflectance": {"wavelength_nm": 510, "reflectance_percent": 25}, "interband_ε2": {"0.5 eV": 82, "0.75 eV": 31, "1 eV": 13, "1.25 eV": 7.4, "1.5 eV": 6.9, "2 eV": 5.6, "3 eV": 7.8, "5 eV": 7.5}, "plasmonic_quality_−ε1/ε2_at_633_nm": 0.52, "colour_CIELAB": {"L*": 64, "a*": 17, "b*": 6, "C*": 17}, "sunlight_absorbed_by_an_opaque_piece_percent": 41, "daylight_through_a_10_nm_film_percent": 59, "width_of_hyperbolic_range_eV": 0.0, "absorption_of_a_small_sphere_in_water_um2_per_um3": {"400 to 700 nm": 26, "700 to 1350 nm": 9.2}, "mean_interband_ε2_from_800_to_2500_nm": 22}, "structure": {"cell": {"a": 4.77, "b": 14.442, "c": 6.783}, "sites": [["Sc", "4k", 0, 0, 0.2577], ["Sc", "8n", 0, 0.3316, 0.248], ["Ag", "2b", 0.5, 0, 0], ["Au", "2c", 0.5, 0, 0.5], ["Au", "4i", 0, 0.1531, 0], ["Au", "4j", 0, 0.1717, 0.5]], "relaxed_in": "r²SCAN", "starting_structure": "a calculated one from the Alexandria database"}, "ground_state": {"method": "r²SCAN", "program": "dft", "energy_above_hull_meV_per_atom": 3, "magnetic_order": "none"}, "notes_on_the_results": {"notes": ["The free electrons' plasma energy is 4.51 eV (4.4 along a, 4.1 along b and 5.0 along c). The plasmon is given for light polarised along c, where the crystal conducts best. That polarisation's ε₁ first rises through zero at 2.24 eV, but with an ε₂ of 5.1 that is too damped to count as a plasmon. The lowest zero that is sharp, or has little loss, is the plasmon at 11.80 eV.", "Up to 8 eV, the mean ε₂ of the transitions between bands has a local peak of 14 at 5.7 eV. For light polarised along c, the ε₂ of the transitions between bands is already over 1 at 0.3 eV, the lowest energy that is looked at, so no onset is given. A clear window, in which it stays under 1 just above the plasmon, is looked for only where the plasmon lies under 5 eV.", "Between 0.5 and 5 eV, a small sphere of it in water absorbs with its most prominent peak at 2.07 eV, where its cross-section for each volume is 37 μm² per μm³ and ε is −1.9 + 5.4i. The sphere's plasmon needs ε₁ near −3.5 and a small ε₂."]}, "run_times": {"this_property": ["r²SCAN single point with independent-particle optics (12 atoms, 270 k-points, 135-point k-mesh for the optics, 190 bands, k·p interpolation between the k-points): 2.4 min on 4 vCPUs (AMD EPYC)."]}}